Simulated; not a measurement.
{"formula": "Np(HF2)F4", "space_group": "C2/m", "property": "effective masses", "method": {"name": "r²SCAN+rVV10 without spin–orbit coupling or phonons, as the bare bands' conductivity masses, averaged over each edge's carriers at 300 K", "program": "The DFT code and BoltzTraP2 26.3.1"}, "notes": ["A carrier's mass is the harmonic mean over directions.", "The distance to the next band is the least at one k-point, among the states within 0.1 eV of the edge.", "A density-of-states mass is that of one band with both spins which would hold as many carriers.", "The moments are held in their order, which a real crystal may have lost at 300 K. Another order, even of nearly the same energy, can halve or double a heavy mass.", "Values are capped at 50 mₑ. A heavier mass is only rough, and the interpolation's noise can make it far too light.", "In reality an actinide's 5f bands are much changed by spin–orbit coupling and by correlation, which are left out, so the figures for any edge that is made of them are only a rough guide.", "Coordinates of k are in the reciprocal axes of the conventional cell.", "The remaining notes are on the crystal's structure and ground state.", "A partly filled 5f shell has several states in r²SCAN, and a calculation can end in one that is up to 0.1 eV per atom above the lowest, with another gap and another ranking of the magnetic orders.", "The ground state's moments on neptunium are the spins alone, without the orbital moments that spin–orbit coupling brings. The real moments on neptunium, and their order, may be quite different, or they may vanish.", "r²SCAN puts the filled 5f levels of neptunium too high and the empty ones too low, so the real gap may be much wider than r²SCAN's, as it was by 1.5 to 2 eV in our tests of three dioxides.", "r²SCAN+rVV10 can choose the wrong magnetic order, or give one to a crystal that really has none."], "caution": "Some of these results are doubtful; see the notes after them.", "structure": {"cell": {"a": 5.121, "b": 8.593, "c": 4.85, "beta": 97.55}, "sites": [["Np", "2a", 0, 0, 0], ["H", "2d", 0, 0.5, 0.5], ["F", "4i", 0.3818, 0, 0.2849], ["F", "8j", 0.1397, 0.1651, 0.7668]], "relaxed_in": "r²SCAN+rVV10", "starting_structure": "a calculated one from the Alexandria database"}, "values": {"electron_mass_mₑ": "over 50", "electron_masses_by_direction_mₑ": {"along c": 30, "along b": "over 50", "normal to the bc plane": "over 50"}, "electron_density_of_states_mass_mₑ": 21, "effective_density_of_conduction_states_at_300_K_per_cm3": 2.5e+21, "conduction_bottom_at": "Γ", "distance_to_the_next_conduction_band_of_its_spin_eV": 0.14, "distance_to_the_conduction_bottom_of_the_other_spin_eV": 0.44, "hole_mass_mₑ": "over 50", "hole_masses_by_direction_mₑ": {"at 18° from the normal to the bc plane": 22, "at 18° from c": "over 50", "along b": "over 50"}, "hole_density_of_states_mass_mₑ": 21, "effective_density_of_valence_states_at_300_K_per_cm3": 2.5e+21, "valence_top_at": "zone-boundary point k = (0.5, 0.5, −0.5)", "distance_to_the_next_valence_band_of_its_spin_eV": 0.34, "distance_to_the_valence_top_of_the_other_spin_eV": 2.44}, "ground_state": {"method": "r²SCAN+rVV10", "program": "dft", "energy_above_hull_meV_per_atom": 44, "magnetic_order": "ferromagnetic", "kind_of_order_is_decided_in_this_method": false}, "notes_on_the_results": {"notes": ["Electrons, whose edge lies at Γ: 29.6 mₑ along c, 250 along b and 760 normal to the bc plane, with a harmonic mean of 77. Their density-of-states mass, that of one band with both spins which would hold as many carriers as all their valleys do, is 21.5 mₑ. At the edge's own wavevector, the next band of its spin lies 0.20 eV higher. Among the states within 0.1 eV of the edge, that vertical distance falls to about 0.14 eV. The other spin's edge lies about 0.44 eV higher.", "Holes, whose edge lies at the zone-boundary point k = (0.5, 0.5, −0.5): 22.4 mₑ at 18° from the normal to the bc plane, 100 at 18° from c and 280 along b, with a harmonic mean of 52. Their density-of-states mass, that of one band with both spins which would hold as many carriers as all their valleys do, is 21.3 mₑ. At the edge's own wavevector, the next band of its spin lies 0.49 eV lower. Among the states within 0.1 eV of the edge, that vertical distance falls to about 0.34 eV. The other spin's edge lies about 2.44 eV lower.", "The gap of these bands, 1.40 eV, is well under HSE06's, 3.70, so their edges may be other states than the real ones, or have other shapes.", "The remaining notes are on the crystal's structure and ground state.", "The magnetic order is undecided, since the lowest states are too close to rank with confidence."], "on_the_method": {"known_error": "We have no test on magnets or on bands as narrow as its electrons' and holes', whose masses depend strongly on the functional, and whose real carriers often hop as small polarons."}}, "run_times": {"this_property": ["r²SCAN+rVV10 single point with band energies, 4 runs (8 atoms, 8×8×8 k-mesh, spin-polarised): from 24 s (bands at 40 k-points) to 44 s (bands at 150 k-points) on 16 vCPUs (Intel Xeon), summing to 2.4 min.", "BoltzTraP2, band interpolation and Boltzmann transport (8 atoms, 5 bands, 150 irreducible k-points): 7 s on 4 vCPUs (AMD EPYC).", "Together these used 39 vCPU-minutes."]}}